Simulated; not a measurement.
{"formula": "K2ReF7", "space_group": "C2/c", "property": "refractive index and optical absorption", "method": {"name": "r²SCAN by independent particles, moved to HSE06's gap, without excitons, local fields, phonons or spin–orbit coupling", "program": "dft", "known_error": "We have no test on magnets, and in our tests on 54 other crystals with direct gaps over 1.2 eV, it missed the refractive index measured below the gap by 3% on average."}, "notes": ["In a magnet one shift for all transitions is crude, and those within an ion's own shell, which colour many such crystals, are missing. If p, d or f levels of Re form a band edge, spin–orbit coupling mixes them, which can brighten a weak or forbidden transition, though not one that parity forbids, and can shrink the spread between polarisations.", "Spin–orbit coupling, which is left out, may change the gap and this spectrum.", "The onsets share the error of HSE06's gap. In our one test on a magnet of a 4d or 5d metal HSE06's gap was about 2 eV wider than the measured one, and in 44 magnetic insulators of 3d metals it missed by 0.7 eV on average.", "Coordinates of k are in the reciprocal axes of the conventional cell.", "The remaining notes are on the crystal's structure and ground state.", "With spin–orbit coupling a gap in r²SCAN is usually too narrow, so it needn't be nearer the real one than the gap without.", "The magnetic orders were compared without spin–orbit coupling, which is strong on Re, and can change which is lowest.", "r²SCAN can choose the wrong magnetic order, or give one to a crystal that really has none."], "caution": "The crystal's structure or ground state is in some doubt; see the notes after the results.", "values": {"refractive_index_at_long_wavelengths": 1.52, "electronic_permittivity": 2.32, "refractive_index_at_589_nm": 1.54, "refractive_index_at_589_nm_by_polarisation": {"along a": 1.51, "along b": 1.55, "perpendicular to the ab plane": 1.55}, "birefringence_at_long_wavelengths": 0.035, "birefringence_at_589_nm": 0.037, "abbe_number": 59, "onset_of_direct_absorption_at_1_per_μm_eV": 3.64, "onset_above_band_gap_eV": 0.01, "onset_of_direct_absorption_at_10_per_μm_eV": 7.34, "direct_absorption_at_589_nm_per_μm": 0, "efficiency_of_an_ideal_solar_cell_0.5_μm_thick_by_direct_absorption_percent": 0.3}, "structure": {"cell": {"a": 13.401, "b": 6.344, "c": 9.728, "beta": 132.13}, "sites": [["K", "8f", 0.1552, 0.1633, 0.2334], ["Re", "4e", 0, 0.7003, 0.25], ["F", "4e", 0, 0.3938, 0.25], ["F", "8f", 0.0809, 0.0472, 0.9087], ["F", "8f", 0.1055, 0.3005, 0.6789], ["F", "8f", 0.1564, 0.3911, 0.9968]], "relaxed_in": "r²SCAN", "starting_structure": "a calculated one from the Alexandria database"}, "ground_state": {"method": "r²SCAN", "program": "dft", "energy_above_hull_meV_per_atom": 30, "magnetic_order": "antiferromagnetic", "kind_of_order_is_decided_in_this_method": false}, "notes_on_the_results": {"notes": ["Every transition is moved up by 1.47 eV, which makes the least direct gap 3.64 eV, as in HSE06. That is also its band gap, to within 0.02 eV.", "The transition across r²SCAN's least direct gap, at the zone-boundary point k = (0.5, 0.5, 0), is forbidden or nearly so: its Kane energy 2|p|²/m is under 0.01 eV. No transition at that point up to 3.0 eV higher has a mean Kane energy of 1 eV.", "Some polarisation reaches 1 per μm at 3.64 eV, and each has done so by 5.60 eV. But they don't all reach it at once until 7.03 eV.", "Up to 11 eV, the mean ε₂, smoothed by 0.1 eV, has peaks of 2.3 at 7.9 eV, 2.1 at 9.5 eV, 3.0 at 10.1 eV and 3.5 at 10.9 eV.", "The remaining notes are on the crystal's structure and ground state.", "The crystal lies 30 meV per atom above another structure of this formula, one built by analogy with a form of K₂NbF₇, in space group P2_1/c.", "The magnetic order is undecided, since the lowest states are too close to rank with confidence.", "The gap depends on the order: in r²SCAN and on the same k-points, another state, with a net moment of 2.0 μB per formula unit, has a gap that is 0.06 eV narrower.", "Without a U, the gap in r²SCAN of a compound with moments on an open d shell can be several times too narrow."]}, "run_times": {"this_property": ["HSE06 single point with band energies (20 atoms, 36 k-points, bands at 3 k-points, spin-polarised): 79 s on 16 vCPUs (Intel Xeon).", "r²SCAN single point with independent-particle optics (20 atoms, 144 k-points, 72-point k-mesh for the optics, 156 bands, k·p interpolation between the k-points, spin-polarised): 86 s on 16 vCPUs (Intel Xeon).", "r²SCAN single point with independent-particle optics (20 atoms, 144 k-points, 1 k-point for the optics, 40 empty bands, spin-polarised): 74 s on 16 vCPUs (Intel Xeon).", "Together these used 64 vCPU-minutes."]}}